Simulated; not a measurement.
{"formula": "C2H8AuBrN4S2", "space_group": "C2/c", "property": "spin–orbit splittings at the band edges", "method": {"name": "r²SCAN with spin–orbit coupling", "program": "dft", "known_error": "In our tests on 11 semiconductors with no atom heavier than tellurium, r²SCAN's split-off energies were typically 5% under the measured ones (in Carrier and Wei, arXiv:cond-mat/0403409), while its gaps are usually too narrow, and its spin splittings have had only one test against measurement (Sakano et al., arXiv:1205.3005)."}, "notes": ["The bands, and so the gap, were made self-consistent with spin–orbit coupling, with no atom moved.", "The crystal has an inversion, which with time reversal keeps every level twofold, so no band's spins are split.", "The remaining notes are on the crystal's structure and ground state.", "In a crystal of molecules, the gap in r²SCAN+rVV10 was typically 35 to 45% narrower than by G₀W₀ in our tests.", "With spin–orbit coupling a gap in r²SCAN+rVV10 is usually too narrow, so it needn't be nearer the real one than the gap without."], "caution": "Some of these results are doubtful; see the notes after them.", "structure": {"cell": {"a": 8.613, "b": 16.118, "c": 6.469, "beta": 98.06}, "sites": [["Au", "4a", 0, 0, 0], ["C", "8f", 0.2414, 0.1375, 0.206], ["N", "8f", 0.1823, 0.4298, 0.718], ["N", "8f", 0.2127, 0.2889, 0.7165], ["H", "8f", 0.1024, 0.4254, 0.5864], ["H", "8f", 0.1213, 0.284, 0.5997], ["H", "8f", 0.2141, 0.4866, 0.7746], ["H", "8f", 0.2219, 0.2623, 0.2418], ["S", "8f", 0.0888, 0.1343, 0.003], ["Br", "4e", 0, 0.3689, 0.25]], "relaxed_in": "r²SCAN+rVV10", "starting_structure": "a measured one from the Crystallography Open Database"}, "values": {"r²SCAN_gap_without_the_coupling_eV": 3.21, "r²SCAN_gap_with_the_coupling_eV": 2.99, "valence_top_at": "Γ", "conduction_bottom_at": "Γ", "valence_spin_splitting_meV": 0, "valence_spin_splitting_coefficient_α_eV_Å": 0, "conduction_spin_splitting_meV": 0, "conduction_spin_splitting_coefficient_α_eV_Å": 0}, "ground_state": {"method": "r²SCAN+rVV10", "program": "dft", "energy_above_hull_meV_per_atom": 49, "magnetic_order": "none"}, "notes_on_the_results": {"notes": ["Without the coupling, the valence edge at Γ has three levels within 675 meV. With it, the second pair of levels there lies 267 meV lower than the first, and the third 802 meV lower. The closest fit to one threefold level has a split-off energy of 361 meV. That doesn't count as a value, since levels so far apart may be unrelated, and fit by chance.", "Without the coupling, the conduction edge at Γ has three levels within 584 meV. With it, the second pair of levels there lies 361 meV higher than the first, and the third 676 meV higher. The closest fit to one threefold level has a split-off energy of 307 meV. That doesn't count as a value, since levels so far apart may be unrelated, and fit by chance."]}, "run_times": {"this_property": ["r²SCAN single point (36 atoms, 24 k-points): 15 s on 4 vCPUs (AMD EPYC).", "r²SCAN single point (36 atoms, 90 k-points): 10 s on 16 vCPUs (AMD EPYC).", "r²SCAN single point with band energies, 2 runs (36 atoms, 24 k-points): 6 s (bands at 13 k-points) and 17 s (bands at 67 k-points) on 16 vCPUs (AMD EPYC).", "r²SCAN+SOC single point with band energies (36 atoms, 24 k-points, with a search for the band edges over many further k-points): 24 s on 16 vCPUs (AMD EPYC).", "Together these used 16 vCPU-minutes."]}}